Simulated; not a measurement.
{"formula": "LaMn2GeC", "space_group": "Cmcm", "property": "magnetic moments under pressure", "method": {"name": "r²SCAN, from cells of slightly less and more volume with the shape and atoms relaxed, at 0 K", "program": "dft", "known_error": "In our tests of r²SCAN on three strongly magnetic metals, the net moment's fall with pressure was within 12% of the measured one in two of them, but three times too small in YFe₂, and in 29 crystals whose d ln m/d ln V was 1 or more, another meta-GGA found no magnetic order in half, and typically differed by a factor of two in the rest."}, "notes": ["r²SCAN can give V, Cr or Mn moments that are too large, or that the real metal lacks, and may then make it far too soft. In one test, on ten metals in which a third or more of the atoms were of those elements and had at least 1 μB, three bulk moduli were 24 to 43% below the measured ones, and the rest within 18%.", "The remaining notes are on the crystal's structure and ground state.", "r²SCAN can give a metal moments that are too large, or that the real one lacks, and can choose the wrong order."], "structure": {"cell": {"a": 3.897, "b": 11.485, "c": 7.539}, "sites": [["La", "4c", 0, 0.4561, 0.25], ["Mn", "8f", 0, 0.1639, 0.0542], ["Ge", "4c", 0, 0.7327, 0.25], ["C", "4a", 0, 0, 0]], "relaxed_in": "r²SCAN", "starting_structure": "a guess, made by putting other elements into a structure that a learned potential had relaxed, and scaling its cell"}, "values": {"log_moment_slope_with_log_volume": 0.99, "hydrostatic_bulk_modulus_GPa": 86.9}, "ground_state": {"method": "r²SCAN", "program": "dft", "energy_above_hull_meV_per_atom": 59, "magnetic_order": "antiferromagnetic"}, "notes_on_the_results": {"notes": ["With 2% less and more volume (steps of 0.02 in ln V), and the shape and atoms relaxed, in the same magnetic order, the pressure changes by +1.81 and −1.67 GPa, which is a bulk modulus of 86.9 GPa. Each 1% of volume changes a by 0.28%, b by 0.41% and c by 0.31%.", "The integral of the spin density's size, which is 1.51 μB per atom, changes by −2.05% when squeezed and by +1.93% when stretched, so d ln m/d ln V is 0.99."]}, "run_times": {"this_property": ["r²SCAN relaxation in a fixed cell, 6 runs (10 atoms, 540 k-points, spin-polarised): from 42 s (2 steps) to 2.7 min (5 steps) on 16 vCPUs (Intel Xeon), summing to 8.0 min."]}}